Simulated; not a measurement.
{"formula": "Sc5PtAl4", "space_group": "P4/mmm", "property": "Bader charges", "method": {"name": "r²SCAN, with Bader's analysis of the density", "program": "our DFT code", "known_error": "In our tests on over 100 crystals, our DFT code's and VASP's mean charges of an element differed by 0.01 e in the median, and by about 0.3 e at most, in perchlorates, where our DFT code's match a calculation with all the electrons."}, "notes": ["Sites are numbered by element in the order of the structure's list, and are given only where an element's atoms differ by 0.05 e or more.", "A Bader charge is not an oxidation state: in a salt it's usually smaller, and in an alloy it also counts how the atoms share the space.", "Our own script averages the atoms' charges, and gives any maximum of the density on a bond between two like atoms of a non-metal or metalloid to those atoms.", "Electrons between the atoms, as in an electride, count as an atom's unless the density has a maximum there.", "The values leave out spin–orbit coupling."], "values": {"mean_charges_e": {"Sc": 1.37, "Pt": -2.05, "Al": -1.2}, "charges_of_unlike_sites_e": {"Sc1": 1.28, "Sc2": 1.28, "Sc3": 1.51, "Al1": -1.28, "Al2": -1.13}, "mean_basin_volumes_Å3": {"Sc": 12.0, "Pt": 27.6, "Al": 25.2}}, "structure": {"cell": {"a": 3.383, "c": 16.485}, "sites": [["Sc", "1a", 0, 0, 0], ["Sc", "2g", 0, 0, 0.2034], ["Sc", "2g", 0, 0, 0.407], ["Pt", "1d", 0.5, 0.5, 0.5], ["Al", "2h", 0.5, 0.5, 0.1017], ["Al", "2h", 0.5, 0.5, 0.3046]], "relaxed_in": "r²SCAN", "starting_structure": "a calculated one from the Alexandria database"}, "ground_state": {"method": "r²SCAN", "program": "our DFT code", "energy_above_hull_meV_per_atom": 32, "magnetic_order": "none"}, "run_times": {"this_property": ["Our DFT code, r²SCAN single point with Bader charges (10 atoms, 484 k-points): 22 s on 4 vCPUs (AMD EPYC)."]}}